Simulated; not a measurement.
{"formula": "HfIr3B4", "space_group": "P6_3/m", "property": "relaxed structure and formation energy", "method": {"name": "r²SCAN", "program": "our DFT code", "known_error": "On alloys and other crystals with few anions or none in our tests, it missed measured formation enthalpies by 0.05 eV per atom and volumes by 1.5% on average. Its competing phases and elements may have used one too. Put on one zero, their energies agreed within 0.13 meV per atom in nine of ten, but about one magnetic run in fifty ended in another state."}, "notes": ["A learned potential took the relaxation's first steps, and DFT finished it. No distortion of lower symmetry was looked for, except any that an order of spins or orbitals brings, so the crystal may be unstable against one.", "The values with spin–orbit coupling rest on a further run, with no atom moved. All the others leave it out. In our tests on six compounds, our DFT code and VASP differed by 0.01 eV per atom on average in the coupling's effect on the formation energy.", "The hull is built from a list of measured and predicted phases of these elements, in the same method. Most of those were relaxed by a learned potential and then loosely by DFT, which in a few left the potential's cell as it was.", "In our tests the cohesive energies of 22 transition metals missed by 0.4 eV per atom on average, and a compound carries its elements' errors in proportion.", "The states at the Fermi level are averaged over about 0.1 eV.", "A label such as B1 counts that element's sites, in the structure's order.", "The formation energy is relative to hcp Hf, fcc Ir and α-rhombohedral B.", "Our list of phases has no other structure of this formula, so none was compared."], "structure": {"cell": {"a": 7.577, "c": 3.509}, "sites": [["Hf", "2c", "1/3", "2/3", 0.25], ["Ir", "6h", 0.3325, 0.0762, 0.25], ["B", "2b", 0, 0, 0], ["B", "6h", 0.4483, 0.3976, 0.25]], "relaxed_in": "r²SCAN", "before_relaxation": {"source": "a calculated one from the Materials Project", "space_group": "P6_3/m", "cell": {"a": 7.6, "c": 3.503}, "sites": [["Hf", "2c", "1/3", "2/3", 0.25], ["Ir", "6h", 0.3335, 0.077, 0.25], ["B", "2b", 0, 0, 0], ["B", "6h", 0.4487, 0.398, 0.25]]}}, "values": {"formation_energy_eV_per_atom": -0.559, "energy_above_hull_meV_per_atom": 20, "cohesive_energy_eV_per_atom": 7.12, "band_gap_eV": 0.0, "states_at_fermi_level_per_eV_per_atom": 0.29, "unenhanced_sommerfeld_coefficient_mJ_per_K2_per_mol_of_atoms": 0.69, "density_g_per_cm3": 15.2, "volume_Å3_per_atom": 10.91, "magnetic_order": "none", "formation_energy_with_spin_orbit_eV_per_atom": -0.544, "band_gap_with_spin_orbit_eV": 0.0, "states_at_fermi_level_with_spin_orbit_per_eV_per_atom": 0.29, "dimensions_of_bonding": 3, "is_polar": false, "nearest_neighbours_Å": {"B–B": 1.75, "Ir–B": 2.14, "Hf–B": 2.59}, "neighbours": {"Hf": "9 B (3 at 2.59 and 6 at 2.62 Å) and 9 Ir (6 at 2.89 and 3 at 3.11 Å)", "Ir": "6 B (4 at 2.14 to 2.17 and 2 at 2.45 Å), 4 Ir at 2.88 Å and 3 Hf (2 at 2.89 and 1 at 3.11 Å)", "B1": "2 B at 1.75 Å (180° apart) and 6 Ir at 2.45 Å", "B2": "4 Ir (1 at 2.14, 1 at 2.15 and 2 at 2.17 Å), 2 B at 2.21 Å and 3 Hf (1 at 2.59 and 2 at 2.62 Å)"}, "shortest_distances_of_other_pairs_Å": {"Hf–Hf": 3.51}, "lowest_mixture_of_other_formulas": [{"formula": "IrB", "space_group": "Cmcm", "share_of_atoms": 0.583, "formation_energy_eV_per_atom": -0.26, "structure_is_by_analogy": true}, {"formula": "HfB2", "space_group": "P6/mmm", "share_of_atoms": 0.292, "formation_energy_eV_per_atom": -1.07, "structure_is_from": "the Materials Project"}, {"formula": "Hf2Ir6B", "space_group": "Fm-3m", "share_of_atoms": 0.125, "formation_energy_eV_per_atom": -0.918, "structure_is_by_analogy": true}], "energy_above_that_mixture_meV_per_atom": 20}, "measured": ["Measured: volume 10.75 Å³/atom (diffraction)."], "notes_on_the_results": {"notes": ["The relaxed crystal is itself among the listed phases, one from the Materials Project, and the Materials Project or the COD lists a sample in its space group.", "No lower state came from starting with parallel spins.", "Its electrons could fill whole bands, but these overlap the next by at least 0.82 eV."]}, "run_times": {"relaxation_and_ground_state": ["Our DFT code, r²SCAN single point, 2 runs (16 atoms): 8 s (250 k-points, light settings) and 12 s (63 k-points, spin-polarised) on 4 vCPUs (AMD EPYC).", "Our DFT code, r²SCAN single point, 3 runs (16 atoms): from 7 s (250 k-points, spin-polarised, light settings) to 8 s (686 k-points) on 16 vCPUs (AMD EPYC), summing to 23 s.", "Our DFT code, r²SCAN relaxation (16 atoms, 275 k-points, 6 steps): 27 s on 16 vCPUs (AMD EPYC).", "Our DFT code, r²SCAN single point with band energies (16 atoms, 297 k-points, bands at 166 k-points): 10 s on 16 vCPUs (AMD EPYC).", "Our DFT code, r²SCAN single point with density of states (16 atoms, 128 k-points, 1,024-point k-mesh for the density of states): 14 s on 16 vCPUs (AMD EPYC).", "Our DFT code, r²SCAN+SOC single point with density of states (16 atoms, 128 k-points, 1,024-point k-mesh for the density of states): 21 s on 16 vCPUs (AMD EPYC).", "Together these used 27 vCPU-minutes."]}}